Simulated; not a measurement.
{"step": "CH2N* → CH2* + N*", "face": "HfSi(210)", "about": "Part of a network of reactions for the thermal atomic layer deposition of HfSi on itself. The slab was cut from the crystal at rev-vdW-DF2's lattice (a = 6.878, b = 3.778, c = 5.234 Å), and is 6.0 Å thick, with its lowest 42% of atoms held and Si outermost. In rev-vdW-DF2 it had the lowest surface energy of 39 endings of 9 low-index faces that aren't polar, each in its smallest cell, at chemical potentials midway between those of the film's equilibria with its two neighbouring solids. In rev-vdW-DF2's tests of this slab with Cl, CO and an adatom, a finer k-mesh than the energies' moved an energy of adsorption by up to 0.004 eV (0.2%), a wider cell (where the site was the same) by 0.009 eV (0.5%), and more held layers by 0.07 eV (4.1%), where the percentages are of those energies' mean size.", "method": "Plane-wave PAW DFT in our DFT code. rev-vdW-DF2 made the structures and vibrations, from starts that learned potentials proposed, and r²SCAN+rVV10, optB88-vdW and RPBE are single points on those structures. optB88-vdW is close kin to rev-vdW-DF2, so their agreement shows little, and RPBE has no dispersion, so it binds large fragments too weakly. A star marks what is adsorbed. Each fragment is alone in its cell on a clean face, where a film that grows is crowded and rough. Energies are electronic, with no zero-point energy unless they say so. The slab is Hf24Si24, with its lowest 20 atoms held, in a cell of 1.07 nm² by 22.5 Å, with a dipole correction. Its k-mesh is 2×2 shifted for structures and 3×3 for energies, which are extrapolated from a Gaussian smearing of 0.2 eV. Each energy had a search for lower electronic states. rev-vdW-DF2's also tested for a magnet, and the other methods have spin only where it found one. Wavenumbers are with the slab held still, so by the reduced mass the stretch of a bond to one of its atoms is too low, by up to about half where that atom is much the lighter. Reactants and products are each at their lowest found, and apart, from runs that aren't among those timed here. Atoms count as bonded within 1.22 times the sum of their covalent radii plus 0.1 Å, and hollows of different stacking aren't told apart.", "search": "The learned potential PET-MAD began 18 scans and 40 guesses with the bonds half made, and refined the lowest, which it also tried at 24 other places. Another learned potential climbed from 32 copies of the lowest tops. DFT tried 4 of the lowest paths, and a lower one may exist. Moves between sites and conformers are taken to be faster than the step. One calculator jumped between all these structures, which is the likely cause of any warning on its trajectory's energy.", "known_errors": ["Against 15 barriers of small molecules on Ru, Rh, Ir and NiAl, derived from measurements (three are those of functionals that match molecular beams, one of them RPBE), the mean absolute error was 0.41 eV (46% of the mean size) in rev-vdW-DF2, 0.50 (55%) in r²SCAN+rVV10, 0.35 (39%) in optB88-vdW and 0.16 (18%) in RPBE. On average rev-vdW-DF2 put the 7 from the gas 0.56 eV (77%) too low, the 5 splittings on the surface 0.29 eV (31%) too low and the 3 recombinations 0.28 eV (22%) too high. In rev-vdW-DF2, 29 differences between them of over 0.2 eV (0.87 on average) were 58% off, and 86% had the right sign. So rev-vdW-DF2 missed our pass mark (0.2 eV and 25%, with differences under 50% off and 85% right in sign). RPBE met it. Trends between faces are barely tested. No measured case had a halogen, a precursor or a large ligand, or was on Mo or a silicide.", "A random 162 steps were searched again on PET-MAD alone, about three times as hard and from another seed. In rev-vdW-DF2 its top was over 0.1 eV lower (about 14% of a typical barrier) in 24, and that much higher in 11. Only 10 of the lower ones were converged saddles that lead to the products, and those were at most 0.5 eV lower.", "As a test of the program alone, VASP made r²SCAN+rVV10 single points on the same structures for 1099 steps of smaller fragments without spin. Its barriers differed from our DFT code's by a mean 0.004 eV (0.6% of their mean size), and by at most 0.03."], "outcome": "The top is a saddle that was converged on DFT's forces, with a negative curvature along its mode. DFT relaxations from its two sides gave the structures before and after it. Those could stop at 0.05 eV/Å, so either may be a shelf and no true minimum.", "top_above_the_reactants_eV": {"rev-vdW-DF2": 1.64, "r²SCAN+rVV10": 1.68, "optB88-vdW": 1.65, "RPBE": 1.66, "range": "0.04 eV, 2% of their mean size (0.04 eV without RPBE)"}, "reaction_energy_eV": {"rev-vdW-DF2": -0.48, "r²SCAN+rVV10": -0.58, "optB88-vdW": -0.5, "RPBE": -0.38, "range": "0.20 eV, 41% of their mean size (0.10 eV without RPBE)", "signs": "agree"}, "rates": {"about": "By transition-state theory, at kT/h over the highest in free energy of the top and the two sides, with no tunnelling, diffusion or count of equivalent paths. Where two fragments meet, a constant is per site, and is to be multiplied by both coverages. The adsorbate's atoms vibrate harmonically on a rigid slab, with imaginary modes and those under 50 cm⁻¹ raised to that, which understates the entropy of what is loosely bound.", "°C": [200, 300, 400], "forward": {"rev-vdW-DF2_zero_point_change_to_the_top_eV": -0.11, "rev-vdW-DF2_prefactor_over_the_top_at_300_°C_per_s": "1.7e+13", "log10_rate_constant_per_s": {"rev-vdW-DF2": [-3.2, -0.2, 1.8], "r²SCAN+rVV10": [-3.6, -0.6, 1.5], "optB88-vdW": [-3.3, -0.3, 1.7], "RPBE": [-3.4, -0.4, 1.7], "range": [0.4, 0.4, 0.3], "range_without_RPBE": [0.4, 0.4, 0.3]}}, "backward": {"rev-vdW-DF2_zero_point_change_to_the_top_eV": -0.02, "rev-vdW-DF2_prefactor_over_the_top_at_300_°C_per_s": "1.7e+13", "log10_rate_constant_per_s": {"rev-vdW-DF2": [-9.2, -5.2, -2.5], "r²SCAN+rVV10": [-10.7, -6.4, -3.5], "optB88-vdW": [-9.5, -5.5, -2.6], "RPBE": [-8.3, -4.5, -1.8], "range": [2.4, 1.9, 1.7], "range_without_RPBE": [1.5, 1.2, 1.0]}}}, "in_rev-vdW-DF2": {"apart": {"CH2N*": "C to 1 Hf; N to 2 Hf and 1 Si", "CH2*": "C to 2 Hf and 1 Si", "N*": "N to 2 Hf and 1 Si"}, "along_the_path": {"before": {"eV_against_the_top_on_the_structures_mesh": -0.76, "parting_C1–N4_Å": 1.46, "bonded": "C to 1 Si; N to 2 Hf and 1 Si"}, "top": {"eV_against_the_top_on_the_structures_mesh": 0.0, "parting_C1–N4_Å": 2.02, "bonded": "C to 1 Hf and 1 Si; N to 2 Hf and 1 Si"}, "after": {"eV_against_the_top_on_the_structures_mesh": -1.68, "parting_C1–N4_Å": 2.86, "bonded": "C to 1 Hf and 1 Si; N to 2 Hf and 1 Si"}}, "at_the_top": {"bonds_to_the_slab_Å": {"C1–Si(s)": [1.98], "C1–Hf(s)": [2.4], "N4–Si(s)": [1.88], "N4–Hf(s)": [2.12, 2.13]}, "own_bonds_Å": {"C1–H2": 1.1, "C1–H3": 1.1}, "bader_charge_e": -2.1, "bader_charges_e": {"C1": -0.74, "H2": 0.06, "H3": 0.08, "N4": -1.5}, "work_function_eV": {"clean": 4.4, "with_it": 4.28}, "d_band_centre_of_the_bonded_atoms_when_clean_eV": 1.4, "largest_move_of_a_slab_atom_Å": 0.21, "wavenumbers_cm-1": "560i 180 236 327 426 463 496 713 847 1308 2944 3040", "structure_Å": "C1 0.00 0.00 1.37; H2 0.55 -0.91 1.66; H3 -0.43 0.46 2.27; N4 -1.61 -1.03 0.71; Hf(s) 1.57 0.50 -0.37; Si(s) -1.16 0.60 -0.11; Hf(s) -0.55 -2.10 -0.78; Hf(s) -3.45 -0.73 -0.33"}}, "run_times": ["a search for a fragment's poses with the learned potential PET-MAD (52 atoms): 115 s on 16 vCPUs (AMD EPYC).", "a search for a step's saddles with the learned potential PET-MAD (52 atoms): 522 s on 16 vCPUs (Intel Xeon).", "rev-vdW-DF2 search for a saddle and its ends in our DFT code, with the learned potential PET-MAD choosing the steps, 2 runs (52 atoms): 305 to 670 s each on 16 vCPUs (AMD EPYC, Intel Xeon).", "rev-vdW-DF2 relaxation of a slab in our DFT code (48 atoms): 69 s on 16 vCPUs (Intel Xeon).", "rev-vdW-DF2 single point on a slab in our DFT code, with a search for lower electronic states, 3 runs (48 to 52 atoms): 25 to 349 s each on 16 vCPUs (Intel Xeon).", "r²SCAN+rVV10 single point on a slab in our DFT code, with a search for lower electronic states, 2 runs (48 to 52 atoms): 90 to 201 s each on 16 vCPUs (AMD EPYC).", "optB88-vdW single point on a slab in our DFT code, with a search for lower electronic states, 2 runs (48 to 52 atoms): 50 to 61 s each on 16 vCPUs (AMD EPYC, Intel Xeon).", "RPBE single point on a slab in our DFT code, with a search for lower electronic states, 2 runs (48 to 52 atoms): 24 to 58 s each on 16 vCPUs (AMD EPYC, Intel Xeon).", "searches for saddles and their ends with a learned potential, and not DFT (52 atoms): 15 s on one shared H100.", "rev-vdW-DF2 force constants of an adsorbate by finite differences in our DFT code (52 atoms): 447 s on 16 vCPUs (Intel Xeon)."]}